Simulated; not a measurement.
{"formula": "C7H8O4", "space_group": "P2_1/c", "property": "Bader charges", "method": {"name": "r²SCAN+rVV10, with Bader's analysis of the density", "program": "our DFT code", "known_error": "In our tests on over 100 crystals, our DFT code's and VASP's mean charges of an element differed by 0.01 e in the median, and by about 0.3 e at most, in perchlorates, where our DFT code's match a calculation with all the electrons."}, "notes": ["Sites are numbered by element in the order of the structure's list, and are given only where an element's atoms differ by 0.05 e or more.", "A Bader charge is not an oxidation state: in a salt it's usually smaller, and in an alloy it also counts how the atoms share the space.", "Our own script averages the atoms' charges, and gives any maximum of the density on a bond between two like atoms of a non-metal or metalloid to those atoms.", "The remaining notes are on the crystal's structure and ground state.", "In a crystal of molecules, the gap in r²SCAN+rVV10 was typically 35 to 45% narrower than by G₀W₀ in our tests."], "values": {"mean_charges_e": {"C": 0.47, "H": 0.04, "O": -0.89}, "charges_of_unlike_sites_e": {"C1": 1.59, "C2": 0.04, "C3": 1.59, "C4": 0.02, "C5": 0.0, "C6": 0.01, "C7": 0.02, "H1": 0.07, "H2": 0.06, "H3": 0.03, "H4": 0.04, "H5": 0.01, "H6": 0.04, "H7": 0.05, "H8": 0.0, "O1": -0.58, "O2": -1.21, "O3": -0.57, "O4": -1.2}, "mean_basin_volumes_Å3": {"C": 7.2, "H": 6.6, "O": 15.6}}, "structure": {"cell": {"a": 9.347, "b": 6.335, "c": 11.26, "beta": 95.21}, "sites": [["C", "4e", 0.0351, 0.0342, 0.3487], ["C", "4e", 0.1933, 0.0587, 0.3466], ["C", "4e", 0.2199, 0.2299, 0.9028], ["C", "4e", 0.2531, 0.032, 0.2231], ["C", "4e", 0.2758, 0.6106, 0.9288], ["C", "4e", 0.3584, 0.6538, 0.7374], ["C", "4e", 0.4136, 0.6455, 0.869], ["H", "4e", 0.1662, 0.0097, 0.1533], ["H", "4e", 0.2119, 0.7552, 0.9245], ["H", "4e", 0.2904, 0.5598, 0.0216], ["H", "4e", 0.3089, 0.1777, 0.2035], ["H", "4e", 0.3009, 0.6973, 0.2194], ["H", "4e", 0.4427, 0.6416, 0.6767], ["H", "4e", 0.4689, 0.712, 0.4024], ["H", "4e", 0.4857, 0.5105, 0.8857], ["O", "4e", 0.0179, 0.6919, 0.0841], ["O", "4e", 0.0475, 0.0971, 0.6925], ["O", "4e", 0.0982, 0.1599, 0.95], ["O", "4e", 0.3261, 0.1239, 0.9167]], "relaxed_in": "r²SCAN+rVV10", "starting_structure": "a measured one from the Crystallography Open Database"}, "ground_state": {"method": "r²SCAN+rVV10", "program": "our DFT code", "energy_above_hull_meV_per_atom": 335, "magnetic_order": "none"}, "notes_on_the_results": {"notes": ["The remaining notes are on the crystal's structure and ground state.", "Its volume ends 6% smaller than in the measured structure from which it began. The calculation leaves out thermal and zero-point expansion."]}, "run_times": {"this_property": ["Our DFT code, r²SCAN+rVV10 single point with Bader charges (76 atoms, 60 k-points): 52 s on 16 vCPUs (Intel Xeon)."]}}